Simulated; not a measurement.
{"formula": "C13H16N4O7", "space_group": "P-1", "property": "effective masses", "method": {"name": "r²SCAN+rVV10 without spin–orbit coupling or phonons, as the bare bands' conductivity masses, averaged over each edge's carriers at 300 K", "program": "The DFT code and BoltzTraP2 26.3.1"}, "notes": ["A carrier's mass is the harmonic mean over directions.", "The distance to the next band is the least at one k-point, among the states within 0.1 eV of the edge.", "A density-of-states mass gives the effective density of states at 300 K, and can lie under the conductivity mass where a band isn't parabolic.", "Values are capped at 50 mₑ. A heavier mass is only rough, and the interpolation's noise can make it far too light.", "Coordinates of k are in the reciprocal axes of the conventional cell.", "The remaining notes are on the crystal's structure and ground state.", "In a crystal of molecules, the gap in r²SCAN+rVV10 was typically 35 to 45% narrower than by G₀W₀ in our tests."], "values": {"electron_mass_mₑ": 23, "electron_masses_by_direction_mₑ": {"along a": 8.8, "at 9° from the normal to the ac plane": "over 50", "at 9° from c": "over 50"}, "electron_density_of_states_mass_mₑ": 11, "effective_density_of_conduction_states_at_300_K_per_cm3": 8.5e+20, "conduction_bottom_at": "zone-boundary point k = (0.5, 0.5, 0)", "distance_to_the_next_conduction_band_eV": 0.01, "hole_mass_mₑ": 14, "hole_masses_by_direction_mₑ": {"at 2° from a": 5.7, "at 7° from the normal to the ac plane": 32, "normal to the ab plane": "over 50"}, "hole_density_of_states_mass_mₑ": 11, "effective_density_of_valence_states_at_300_K_per_cm3": 9.2e+20, "valence_top_at": "near k = (−0.08, 0.17, 0.08)", "distance_to_the_next_valence_band_eV": 0.27}, "structure": {"cell": {"a": 6.59, "b": 7.768, "c": 14.313, "alpha": 83.39, "beta": 88.45, "gamma": 76.98}, "sites": [["C", "2i", 0.0408, 0.1564, 0.2449], ["C", "2i", 0.1371, 0.1449, 0.4045], ["C", "2i", 0.1425, 0.2348, 0.4839], ["C", "2i", 0.149, 0.365, 0.6598], ["C", "2i", 0.2036, 0.6719, 0.0222], ["C", "2i", 0.2109, 0.7673, 0.0978], ["C", "2i", 0.2266, 0.1316, 0.564], ["C", "2i", 0.2634, 0.3814, 0.9557], ["C", "2i", 0.2667, 0.4874, 0.0366], ["C", "2i", 0.282, 0.6755, 0.1838], ["C", "2i", 0.2961, 0.8794, 0.4813], ["C", "2i", 0.3463, 0.4902, 0.1907], ["C", "2i", 0.4366, 0.3871, 0.2817], ["H", "2i", -0.0179, 0.3916, 0.6458], ["H", "2i", 0.0379, 0.953, 0.7403], ["H", "2i", 0.0467, 0.7395, 0.8051], ["H", "2i", 0.0816, 0.3758, 0.4809], ["H", "2i", 0.1544, 0.7374, 0.9531], ["H", "2i", 0.1654, 0.9114, 0.089], ["H", "2i", 0.1993, 0.1084, 0.2204], ["H", "2i", 0.177, 0.3789, 0.7327], ["H", "2i", 0.2236, 0.4537, 0.6133], ["H", "2i", 0.2932, 0.7446, 0.2444], ["H", "2i", 0.3306, 0.1365, 0.9245], ["H", "2i", 0.3749, 0.8768, 0.6245], ["H", "2i", 0.3739, 0.6469, 0.4247], ["H", "2i", 0.4052, 0.9199, 0.8093], ["H", "2i", 0.4514, 0.6396, 0.5441], ["H", "2i", 0.4966, 0.8778, 0.9073], ["O", "2i", 0.0471, 0.2429, 0.3287], ["O", "2i", 0.2175, 0.4508, 0.8762], ["O", "2i", 0.2429, 0.1823, 0.6476], ["O", "2i", 0.3163, 0.2077, 0.9802], ["O", "2i", 0.3936, 0.9668, 0.8701], ["O", "2i", 0.418, 0.4697, 0.3531], ["O", "2i", 0.4741, 0.7748, 0.7182], ["N", "2i", 0.211, 0.9719, 0.4022], ["N", "2i", 0.3054, 0.9553, 0.5618], ["N", "2i", 0.3381, 0.3979, 0.1186], ["N", "2i", 0.3739, 0.7065, 0.4844]], "relaxed_in": "r²SCAN+rVV10", "starting_structure": "a measured one from the Crystallography Open Database"}, "ground_state": {"method": "r²SCAN+rVV10", "program": "dft", "energy_above_hull_meV_per_atom": 194, "magnetic_order": "none"}, "notes_on_the_results": {"notes": ["Electrons, whose edge lies at the zone-boundary point k = (0.5, 0.5, 0): 8.85 mₑ along a, 82 at 9° from the normal to the ac plane and 210 at 9° from c, with a harmonic mean of 23.1. Their density-of-states mass, with all bands and valleys, is 10.5 mₑ. At the edge's own wavevector, the next band lies 0.10 eV higher. Among the states within 0.1 eV of the edge, that vertical distance falls to about 0.01 eV.", "Holes, whose edge lies at a point near k = (−0.08, 0.17, 0.08): 5.67 mₑ at 2° from a, 31.9 at 7° from the normal to the ac plane and 11000 normal to the ab plane, with a harmonic mean of 14.4. Their density-of-states mass, with all bands and valleys, is 11.0 mₑ. At the edge's own wavevector, the next band lies 0.35 eV lower. Among the states within 0.1 eV of the edge, that vertical distance falls to about 0.27 eV.", "The remaining notes are on the crystal's structure and ground state.", "Its volume ends 5% smaller than in the measured structure from which it began. The calculation leaves out thermal and zero-point expansion."], "on_the_method": {"known_error": "We have no test on crystals of molecules or on bands as narrow as its electrons' and holes', whose masses depend strongly on the functional, and whose real carriers often hop as small polarons."}}, "run_times": {"this_property": ["r²SCAN+rVV10 single point with band energies, 5 runs (80 atoms, 18 k-points): from 25 s (bands at 2 k-points) to 3.1 min (bands at 320 k-points) on 16 vCPUs (Intel Xeon), summing to 8.7 min.", "BoltzTraP2, band interpolation and Boltzmann transport (80 atoms, 8 bands, 245 irreducible k-points): 3 s on 4 vCPUs (AMD EPYC).", "Together these used 2.3 vCPU-hours."]}}